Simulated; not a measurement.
{"material": "Pnma Cr₃C₂(001) on P6₃/mmc Ti₂GaC(0001)", "family": "joints between two conductors", "design": {"substrate": "Ti2GaC", "film": "Cr3C2", "fit": 1}, "method": "One abrupt interface between two stoichiometric slabs in vacuum, at 0 K, with the film strained to the substrate. Indices are on the axes of each space group's standard setting. Each crystal was relaxed beforehand in r²SCAN+rVV10 in VASP. The learned potential PET-MAD ranked its faces and endings, and with D3 chose the arrangement, and but for magnetic metals and some other magnets set the film's thinning and inner displacements and each slab's far face, which DFT holds as they are. r²SCAN+rVV10 in our DFT code (PAW, 480 eV, dipole correction) relaxed up to 6 Å on each side of the interface, and the same atoms of each slab alone, for up to three pairs of endings. The values are those of the pair with the highest work of separation less the cost of its two cuts, which is the potential's less what the bare slabs gain in DFT.", "check_against_measurements": {"summary": "The works were compared with published values for 30 pairs. The 6 pairs of solid elements, whose values rest on estimated surface energies, were 0.27 J/m² off (root mean square), but the 24 of a metal on a carbide, nitride or boride, mostly measured as liquid drops and then raised by 28% (the median by which the solid metals' calculated surface energies exceed their liquids' measured surface tensions), were 1.3 J/m² too high on average, and their differences hardly beat predicting none (1.15 against 1.26 J/m²). The work functions of 41 faces, nearly all of elements, were 0.31 eV off, and 0.11 eV too low on average. Works between other compounds, and the distance, are unchecked. About a fifth of the library was added after this comparison: most of its magnets, ordered alloys and semimetals, every crystal of over 24 atoms, and those with Pr, Nd or a noble gas.", "properties": {"work of separation": {"bar": "missed, with an error in a change of 1.18 J/m², against a bar of 0.45 and 1.44 for predicting no change", "least_change_taken_as_resolved": "1.45 J/m²"}, "contact potential": {"bar": "missed, with an error in a change of 0.41 eV, against a bar of 0.30 and 0.82 for predicting no change", "least_change_taken_as_resolved": "0.45 eV"}}}, "warnings": ["Cr₃C₂ is taken to have no magnetic order, and so has no spin here, whether or not r²SCAN would give it a moment.", "Nothing tests how far the two crystals would react in time, or whether this interface could be grown. Other faces, endings or oxygen contents can give very different values."], "substrate": {"formula": "Ti2GaC", "space_group": "P6_3/mmc", "lattice_lengths_A": [3.064, 3.064, 13.316], "face": "(0001)", "cells_in_the_ending": 1, "outer_planes_before_relaxing": "Ti, C at 1.1 Å, Ti at 2.3 Å", "on_the_relaxed_bare_face": "each element's outermost atom lies at a depth of 0.0 Å for Ti, 1.1 Å for C and 4.5 Å for Ga", "bare_work_function_eV": 4.83}, "film": {"formula": "Cr3C2", "space_group": "Pnma", "lattice_lengths_A": [5.432, 2.79, 11.383], "face": "(001)", "cells_in_the_ending": 1, "outer_planes_before_relaxing": "Cr, CrC at 0.4 Å, CrC at 1.8 Å, Cr at 2.2 Å", "on_the_relaxed_bare_face": "each element's outermost atom lies at a depth of 0.0 Å for Cr and 0.4 Å for C", "note": "The lattice lengths are the unstrained crystal's, and the bare levels the strained film's.", "bare_work_function_eV": 4.99}, "fit": "4 cells of Cr₃C₂(001) on 7 of Ti₂GaC(0001), with [010] along [1-100], in 56.9 Å² and 136 atoms; the film is strained by −1.3% and −4.9% in the plane and +2.9% along its normal", "values": {"work_of_separation_J_per_m2": 4.9, "shortest_distance_across_A": 2.23, "contact_potential_eV": 0.16}, "standard_errors": {"work_of_separation_J_per_m2": 0.03, "contact_potential_eV": 0.27, "shortest_distance_across_A": 0.09}, "definitions": {"work_of_separation_J_per_m2": "The energy to part the interface into two relaxed slabs, with the film still strained.", "shortest_distance_across_A": "The shortest distance between an atom of the substrate and one of the film.", "contact_potential_eV": "The film's work function less the substrate's, on the bare faces that join.", "standard_errors": "Rough allowances for tied endings, a field in a slab, charge in r²SCAN's bands or a semimetal's gap on the k-mesh. They aren't statistical, and leave out the method's own error."}, "search": ["the learned potential PET-MAD, with D3's dispersion, relaxed 48 placings of 4 pairs of endings, and has a work of separation of 5.26 J/m² for this one", "Ti₂GaC ends, before relaxing and in one cell of its face, in Ti, C at 1.1 Å, Ti at 2.3 Å", "Cr₃C₂ ends, before relaxing and in one cell of its face, in Cr, CrC at 0.4 Å, CrC at 1.8 Å, Cr at 2.2 Å"], "other_endings": ["in the same DFT with Cr₃C₂ ending in CrC, CrC at 0.9 Å, Cr at 2.3 Å, CrC at 2.7 Å, which ranks 0.07 J/m² behind: contact potential −0.38 eV and work of separation 4.83 J/m², with a bare work function of 4.45 eV for Cr₃C₂ and C–Ti nearest across (its joined cell's furthest atom, of C, moved 0.49 Å)", "in the same DFT with Ti₂GaC ending in Ga, Ti at 2.2 Å, which ranks 1.20 J/m² behind: contact potential +0.43 eV and work of separation 3.69 J/m², with a bare work function of 4.56 eV for Ti₂GaC and Cr–Ga nearest across (its joined cell's furthest atom, of Ga, moved 0.84 Å)", "another pair of endings ties with the first, in this ranking or in the potential's alone, so its values could have come first"], "bonding": "shortest distance across 2.23 Å (C–Ti, the film's atom first); contacts within 1.17 times their covalent radii and 0.7 Å of both atoms' shortest: C–Ti 8.8 per nm² at 2.23–2.55 Å, Cr–Ti 24.6 per nm² at 2.41–3.08 Å", "structure": {"cell_A": [[0.0, 5.308, 0.0], [-10.725, -2.654, 0.0], [0.0, 0.0, 38.4]], "symbols": "Ga Ti C Ti Ga Ti C Ti Ga Ti C Ti Ga Ti C Ti Ga Ti C Ti Ga Ti C Ti Ga Ti C Ti Ga Ti C Ti Ga Ti C Ti Ga Ti C Ti Ga Ti C Ti Ga Ti C Ti Ga Ti C Ti Ga Ti C Ti C Cr Cr C Cr Cr C C Cr Cr C Cr Cr C Cr Cr C C Cr Cr C Cr Cr C Cr Cr C C Cr Cr C Cr Cr C Cr Cr C C Cr Cr C Cr Cr C Cr Cr C C Cr Cr C Cr Cr C Cr Cr C C Cr Cr C Cr Cr C Cr Cr C C Cr Cr C Cr Cr C Cr Cr C C Cr Cr", "substrate_atoms": 56, "positions_from_the_learned_potential_A": [[-9.19, 1.77, 7.61], [-7.66, 0.88, 9.74], [-9.2, -0.0, 10.9], [-9.2, 1.77, 12.04], [-7.66, 0.88, 14.19], [-9.2, 1.77, 16.36], [-9.21, -0.01, 17.49], [-7.67, 0.89, 18.57], [-6.13, 1.77, 7.61], [-4.6, 0.88, 9.74], [-6.13, -0.0, 10.9], [-6.13, 1.77, 12.04], [-4.6, 0.88, 14.19], [-6.12, 1.78, 16.36], [-6.13, 0.0, 17.46], [-4.7, 0.89, 18.74], [-7.66, -0.89, 7.61], [-6.13, 3.54, 9.74], [-7.66, 2.65, 10.9], [-7.66, -0.88, 12.04], [-6.13, 3.54, 14.19], [-7.66, -0.89, 16.35], [-7.65, 2.67, 17.47], [-6.11, 3.56, 18.68], [-3.06, 1.77, 7.61], [-1.53, 0.88, 9.74], [-3.07, -0.0, 10.9], [-3.07, 1.77, 12.04], [-1.53, 0.88, 14.19], [-3.07, 1.76, 16.38], [-3.08, 0.02, 17.51], [-1.51, 0.9, 18.66], [-4.6, -0.89, 7.61], [-3.07, 3.54, 9.74], [-4.6, 2.65, 10.9], [-4.6, -0.88, 12.04], [-3.06, 3.54, 14.19], [-4.59, -0.88, 16.38], [-4.59, 2.65, 17.54], [-3.0, 3.55, 18.64], [-10.72, -0.89, 7.61], [-9.2, -1.77, 9.74], [-0.0, 5.31, 10.9], [-0.0, 1.77, 12.04], [-9.19, -1.77, 14.19], [-10.72, -0.89, 16.37], [-10.72, 2.64, 17.51], [-9.18, -1.78, 18.68], [-1.53, 4.42, 7.61], [-0.0, 3.54, 9.74], [-1.53, 2.65, 10.9], [-1.53, 4.42, 12.04], [0.0, 3.54, 14.19], [-1.53, 4.43, 16.37], [-1.51, 2.65, 17.47], [-0.02, 3.54, 18.73], [-3.9, -0.35, 30.79], [-5.26, 0.97, 30.64], [-2.66, 0.97, 30.21], [-6.55, -0.35, 29.98], [-4.27, -0.35, 28.68], [-6.28, 0.97, 28.4], [-2.89, 0.97, 28.22], [-5.75, -0.35, 26.99], [-2.39, -0.35, 26.81], [-4.42, 0.98, 26.41], [-2.26, 0.97, 25.27], [-6.08, -0.35, 24.96], [-3.45, -0.36, 24.41], [-4.97, 0.97, 24.03], [-1.74, 0.98, 23.05], [-5.07, -0.34, 22.5], [-3.08, -0.35, 22.39], [-5.46, 0.96, 20.96], [-3.52, 0.98, 21.01], [-6.94, -0.34, 20.81], [-9.26, 2.3, 30.79], [-10.62, -1.68, 30.64], [-8.02, -1.68, 30.21], [-1.19, 4.95, 29.98], [-9.63, 2.3, 28.68], [-0.92, 0.97, 28.4], [-8.25, -1.68, 28.22], [-0.39, 4.96, 26.99], [-7.75, 2.3, 26.81], [-9.78, -1.68, 26.41], [-7.65, -1.68, 25.27], [-0.7, 4.95, 24.95], [-8.82, 2.3, 24.39], [-10.36, -1.68, 23.97], [-7.08, -1.67, 22.99], [-10.44, 2.33, 22.42], [-8.42, 2.29, 22.38], [-0.09, 0.98, 20.67], [-8.91, -1.67, 21.1], [-1.59, 4.91, 20.87], [-3.9, 2.3, 30.79], [-5.26, 3.63, 30.64], [-2.66, 3.63, 30.21], [-6.55, 2.3, 29.98], [-4.27, 2.3, 28.68], [-6.28, 3.63, 28.4], [-2.89, 3.63, 28.22], [-5.75, 2.3, 26.99], [-2.39, 2.3, 26.81], [-4.42, 3.63, 26.41], [-2.26, 3.63, 25.28], [-6.08, 2.3, 24.96], [-3.45, 2.31, 24.41], [-4.98, 3.63, 24.02], [-1.74, 3.63, 23.01], [-5.07, 2.28, 22.5], [-3.08, 2.31, 22.39], [-5.55, 3.62, 21.03], [-3.64, 3.63, 21.03], [-6.94, 2.26, 20.8], [-9.26, -0.35, 30.79], [-10.62, 0.97, 30.64], [-8.02, 0.97, 30.21], [-1.19, 2.3, 29.98], [-9.63, -0.35, 28.68], [-0.92, 3.63, 28.4], [-8.25, 0.97, 28.22], [-0.39, 2.3, 26.99], [-7.75, -0.35, 26.81], [-9.78, 0.98, 26.41], [-7.64, 0.98, 25.27], [-0.7, 2.31, 24.95], [-8.82, -0.35, 24.39], [-10.35, 0.98, 23.95], [-7.1, 0.98, 23.01], [-10.43, -0.38, 22.42], [-8.42, -0.32, 22.37], [-0.11, 3.63, 20.95], [-8.93, 0.99, 20.95], [-1.59, 2.32, 20.86]], "relaxed_positions_A": [[-9.19, 1.77, 7.61], [-7.66, 0.88, 9.74], [-9.2, -0.0, 10.9], [-9.2, 1.77, 12.04], [-7.66, 0.88, 14.19], [-9.21, 1.78, 16.36], [-9.21, 0.02, 17.49], [-7.68, 0.91, 18.61], [-6.13, 1.77, 7.61], [-4.6, 0.88, 9.74], [-6.13, -0.0, 10.9], [-6.13, 1.77, 12.04], [-4.6, 0.88, 14.19], [-6.12, 1.79, 16.38], [-6.14, 0.0, 17.49], [-4.7, 0.9, 18.78], [-7.66, -0.89, 7.61], [-6.13, 3.54, 9.74], [-7.66, 2.65, 10.9], [-7.66, -0.88, 12.04], [-6.13, 3.54, 14.19], [-7.66, -0.87, 16.35], [-7.67, 2.68, 17.46], [-6.15, 3.55, 18.71], [-3.06, 1.77, 7.61], [-1.53, 0.88, 9.74], [-3.07, -0.0, 10.9], [-3.07, 1.77, 12.04], [-1.53, 0.88, 14.19], [-3.08, 1.78, 16.39], [-3.09, 0.04, 17.51], [-1.51, 0.89, 18.68], [-4.6, -0.89, 7.61], [-3.07, 3.54, 9.74], [-4.6, 2.65, 10.9], [-4.6, -0.88, 12.04], [-3.06, 3.54, 14.19], [-4.6, -0.87, 16.4], [-4.59, 2.67, 17.55], [-3.01, 3.58, 18.67], [-10.72, -0.89, 7.61], [-9.2, -1.77, 9.74], [-0.0, 5.31, 10.9], [-0.0, 1.77, 12.04], [-9.19, -1.77, 14.19], [-10.73, -0.87, 16.37], [-10.72, 2.65, 17.5], [-9.2, -1.75, 18.67], [-1.53, 4.42, 7.61], [-0.0, 3.54, 9.74], [-1.53, 2.65, 10.9], [-1.53, 4.42, 12.04], [0.0, 3.54, 14.19], [-1.54, 4.45, 16.38], [-1.53, 2.66, 17.49], [-0.01, 3.56, 18.73], [-3.89, -0.41, 30.83], [-5.25, 0.92, 30.68], [-2.65, 0.92, 30.26], [-6.54, -0.41, 30.02], [-4.26, -0.41, 28.73], [-6.27, 0.92, 28.45], [-2.88, 0.92, 28.26], [-5.74, -0.41, 27.04], [-2.38, -0.41, 26.86], [-4.4, 0.92, 26.46], [-2.21, 0.92, 25.32], [-6.07, -0.41, 25.0], [-3.37, -0.41, 24.45], [-4.91, 0.92, 24.13], [-1.71, 0.92, 23.07], [-5.03, -0.39, 22.59], [-3.05, -0.41, 22.42], [-5.43, 0.91, 21.05], [-3.5, 0.91, 21.03], [-6.9, -0.38, 20.86], [-9.25, 2.24, 30.83], [-10.61, -1.74, 30.68], [-8.01, -1.74, 30.26], [-1.17, 4.9, 30.02], [-9.62, 2.25, 28.73], [-0.91, 0.92, 28.45], [-8.24, -1.74, 28.26], [-0.38, 4.9, 27.04], [-7.74, 2.24, 26.86], [-9.77, -1.73, 26.46], [-7.63, -1.74, 25.3], [-0.67, 4.89, 24.99], [-8.8, 2.24, 24.41], [-10.33, -1.74, 23.99], [-7.04, -1.74, 23.03], [-10.4, 2.28, 22.44], [-8.4, 2.24, 22.41], [-0.02, 0.94, 20.66], [-8.83, -1.74, 21.06], [-1.57, 4.86, 20.88], [-3.89, 2.24, 30.83], [-5.25, 3.57, 30.68], [-2.65, 3.57, 30.26], [-6.54, 2.24, 30.02], [-4.26, 2.25, 28.73], [-6.27, 3.57, 28.45], [-2.88, 3.57, 28.26], [-5.74, 2.24, 27.04], [-2.38, 2.24, 26.86], [-4.4, 3.57, 26.46], [-2.2, 3.57, 25.32], [-6.07, 2.25, 25.0], [-3.37, 2.25, 24.45], [-4.92, 3.57, 24.11], [-1.71, 3.57, 23.01], [-5.03, 2.22, 22.59], [-3.05, 2.25, 22.42], [-5.58, 3.57, 21.19], [-3.65, 3.58, 21.04], [-6.88, 2.2, 20.85], [-9.25, -0.41, 30.83], [-10.61, 0.92, 30.68], [-8.01, 0.92, 30.26], [-1.17, 2.24, 30.02], [-9.62, -0.41, 28.73], [-0.91, 3.57, 28.45], [-8.24, 0.92, 28.26], [-0.38, 2.24, 27.04], [-7.74, -0.41, 26.86], [-9.77, 0.92, 26.46], [-7.62, 0.92, 25.3], [-0.66, 2.25, 24.99], [-8.8, -0.4, 24.41], [-10.33, 0.92, 23.95], [-7.09, 0.92, 23.04], [-10.4, -0.44, 22.43], [-8.4, -0.4, 22.4], [-0.09, 3.57, 20.97], [-8.89, 0.93, 20.95], [-1.57, 2.26, 20.89]], "largest_force_eV_per_A": 0.071}, "run_times": ["structure search with the learned potential PET-MAD and D3 (136 atoms): 327 s on 16 vCPUs (AMD EPYC).", "r²SCAN+rVV10 relaxation of a slab in our DFT code, 8 runs (56 to 136 atoms): 96 to 1,650 s each on 16 vCPUs (AMD EPYC).", "r²SCAN+rVV10 single point of a slab in our DFT code, 7 runs (56 to 136 atoms): 63 to 406 s each on 16 vCPUs (AMD EPYC, Intel Xeon)."]}